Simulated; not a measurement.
{"step": "Mo(NH3)Cl5* → MoCl5* + NH3*", "face": "β-Mo₂N(001)", "about": "Part of a network of reactions for the thermal atomic layer deposition of Mo2N on itself. The slab was cut from the crystal at rev-vdW-DF2's lattice (a = 4.244, c = 7.987 Å), and is 10.3 Å thick, with its lowest 67% of atoms held and Mo and N outermost. In rev-vdW-DF2 it had the lowest surface energy of 12 endings with the film's own formula, of 8 low-index faces that aren't polar, each in its smallest cell. In rev-vdW-DF2's tests of this slab with Cl, CO and an adatom, a finer k-mesh than the energies' moved an energy of adsorption by up to 0.03 eV (1.3%), a wider cell (where the site was the same) by 0.01 eV (0.4%), and more held layers by 0.01 eV (0.6%), where the percentages are of those energies' mean size. In rev-vdW-DF2 3.5% of the bulk crystal's phonon modes are imaginary, down to 125i cm⁻¹, so it may distort, though this slab didn't. By that functional's static energies this ending would take up more N wherever the film is stable, so a lone fragment here binds to a face that would probably be partly covered. Vibrations are taken on a rigid slab, so by the reduced mass the stretch of a bond to one of its N, other than H's, can be a quarter or more too low. The film is taken to be this form of the crystal, though it may grow in another, or be amorphous.", "method": "Plane-wave PAW DFT in our DFT code. rev-vdW-DF2 made the structures and vibrations, from starts that learned potentials proposed, and r²SCAN+rVV10, optB88-vdW and RPBE are single points on those structures. optB88-vdW is close kin to rev-vdW-DF2, so their agreement shows little, and RPBE has no dispersion, so it binds large fragments too weakly. A star marks what is adsorbed. Each fragment is alone in its cell on a clean face, where a film that grows is crowded and rough. Energies are electronic, with no zero-point energy unless they say so. The slab is Mo72N36, with its lowest 72 atoms held, in a cell of 1.08 nm² by 30 Å, with a dipole correction. Its k-mesh is 2×2 shifted for structures and 3×3 shifted for energies, which are extrapolated from a Gaussian smearing of 0.2 eV. Each energy had a search for lower electronic states. rev-vdW-DF2's also tested for a magnet, and the other methods have spin only where it found one. Wavenumbers are with the slab held still, so by the reduced mass the stretch of a bond to one of its atoms is too low, by up to about half where that atom is much the lighter. Reactants and products are each at their lowest found, and apart, from runs that aren't among those timed here. For a metal complex that any cycle doses, a whole silane, H2, O2, O3 and N2O, that is only among the forms in which it lands from the gas. Atoms count as bonded within 1.22 times the sum of their covalent radii plus 0.1 Å, and hollows of different stacking aren't told apart.", "search": "The learned potential PET-MAD began 36 scans and 80 guesses with the bonds half made, and refined the lowest. Another learned potential climbed from 32 copies of the lowest tops. DFT tried 2 of the lowest paths, and a lower one may exist. Moves between sites and conformers are taken to be faster than the step. One calculator jumped between all these structures, which is the likely cause of any warning on its trajectory's energy.", "known_errors": ["Against 15 barriers of small molecules on Ru, Rh, Ir and NiAl, derived from measurements (three are those of functionals that match molecular beams, one of them RPBE), the mean absolute error was 0.41 eV (46% of the mean size) in rev-vdW-DF2, 0.50 (55%) in r²SCAN+rVV10, 0.35 (39%) in optB88-vdW and 0.16 (18%) in RPBE. On average rev-vdW-DF2 put the 7 from the gas 0.56 eV (77%) too low, the 5 splittings on the surface 0.29 eV (31%) too low and the 3 recombinations 0.28 eV (22%) too high. In rev-vdW-DF2, 29 differences between them of over 0.2 eV (0.87 on average) were 58% off, and 86% had the right sign. So rev-vdW-DF2 missed our pass mark (0.2 eV and 25%, with differences under 50% off and 85% right in sign). RPBE met it. Trends between faces are barely tested. No measured case had a halogen, a precursor or a large ligand, or was on Mo or a silicide.", "In all 26 whole reactions that were checked against tabulated enthalpies (of metal halides, carbonyls and RuO₄), all four methods put the way from the gaseous precursor to the film too far uphill, by a mean 1.6 to 1.9 eV a molecule (47% to 57% of the mean size). Their spread doesn't show this error, and how it's shared among the steps is unknown.", "A random 162 steps were searched again on PET-MAD alone, about three times as hard and from another seed. In rev-vdW-DF2 its top was over 0.1 eV lower (about 14% of a typical barrier) in 24, and that much higher in 11. Only 10 of the lower ones were converged saddles that lead to the products, and those were at most 0.5 eV lower.", "As a test of the program alone, VASP made r²SCAN+rVV10 single points on the same structures for 1099 steps of smaller fragments without spin. Its barriers differed from our DFT code's by a mean 0.004 eV (0.6% of their mean size), and by at most 0.03."], "outcome": "On the lowest proposed path DFT couldn't converge this step's saddle, so the barrier is only an estimate, which may be too high or too low. The top is no stationary point: DFT relaxed it with its reacting coordinates held where PET-MAD's path was highest, and with springs on any other bond within the adsorbate that was about to part. ", "reaction_energy_eV": {"rev-vdW-DF2": -2.0, "r²SCAN+rVV10": -1.82, "optB88-vdW": -1.79, "RPBE": -1.72, "range": "0.28 eV, 15% of their mean size (0.21 eV without RPBE)", "signs": "agree"}, "in_rev-vdW-DF2": {"apart": {"Mo(NH3)Cl5*": "Mo to 1 Mo; Cl to 1 Mo (×4)", "MoCl5*": "Mo to 4 Mo; Cl to 1 Mo (×4)", "NH3*": "N to 1 Mo"}, "at_the_top": {"bonds_to_the_slab_Å": {"Mo1–Mo(s)": [2.35], "Cl3–Mo(s)": [2.57, 2.68], "Cl4–Mo(s)": [2.43], "Cl5–Mo(s)": [2.46, 2.61, 2.89]}, "own_bonds_Å": {"Mo1–Cl2": 2.36, "Mo1–Cl3": 2.56, "Mo1–Cl4": 2.55, "Mo1–Cl5": 2.87, "Mo1–Cl6": 2.37, "Mo1–N7": 2.45}, "bader_charge_e": -1.4, "bader_charges_e": {"Mo1": 1.33, "Cl2": -0.56, "Cl3": -0.58, "Cl4": -0.57, "Cl5": -0.57, "Cl6": -0.56, "N7": -1.02}, "work_function_eV": {"clean": 4.15, "with_it": 4.32}, "d_band_centre_of_the_bonded_atoms_when_clean_eV": -0.3, "moment_of_the_cell_μB": 0.53, "largest_move_of_a_slab_atom_Å": 0.44, "wavenumbers_cm-1": "76i 32 45 59 78 98 108 133 134 150 151 152 172 187 197 210 237 263 268 274 299 323 510 518 1100 1588 1606 3344 3471 3476", "structure_Å": "Mo1 0.00 0.00 2.36; Cl2 1.24 -1.85 3.13; Cl3 2.34 0.95 1.91; Cl4 -0.58 2.48 2.20; Cl5 -1.52 -2.30 1.58; Cl6 -2.06 -0.02 3.52; N7 0.83 0.94 4.47; H8 1.16 1.91 4.42; H9 1.58 0.34 4.81; H10 0.05 0.90 5.13; Mo(s) -0.36 -0.50 0.09; Mo(s) 2.63 2.42 -0.31; Mo(s) 2.58 -0.44 -0.24; Mo(s) -0.38 2.50 -0.22; Mo(s) -3.33 -3.50 -0.32; Mo(s) -0.43 -3.53 -0.26"}}, "doubts": ["Some of these results are doubtful; see the notes after them."], "notes_on_the_results": {"doubts": ["Mo(NH3)Cl5* has a moment in r²SCAN+rVV10 that differs from rev-vdW-DF2's by over 2 μB, so that energy may include the slab's own magnetism.", "MoCl5* has a moment in r²SCAN+rVV10 that differs from rev-vdW-DF2's by over 2 μB, so that energy may include the slab's own magnetism.", "NH3* had the program's warning on its electronic state: density in vacuum.", "The top has a moment in r²SCAN+rVV10 that differs from rev-vdW-DF2's by over 2 μB, so that energy may include the slab's own magnetism."]}, "run_times": ["a search for a fragment's poses with the learned potential PET-MAD (118 atoms): 2,143 s on 16 vCPUs (Intel Xeon).", "a search for a step's saddles with the learned potential PET-MAD (118 atoms): 5,296 s on 16 vCPUs (AMD EPYC).", "rev-vdW-DF2 search for a saddle and its ends in our DFT code, with the learned potential PET-MAD choosing the steps (118 atoms): 9,539 s on 16 vCPUs (Intel Xeon).", "rev-vdW-DF2 relaxation of a slab in our DFT code (108 atoms): 56 s on 16 vCPUs (AMD EPYC).", "rev-vdW-DF2 single point on a slab in our DFT code, with a search for lower electronic states, 2 runs (108 atoms): 44 to 733 s each on 16 vCPUs (AMD EPYC, Intel Xeon).", "r²SCAN+rVV10 single point on a slab in our DFT code, with a search for lower electronic states (108 atoms): 206 s on 16 vCPUs (AMD EPYC).", "optB88-vdW single point on a slab in our DFT code, with a search for lower electronic states (108 atoms): 107 s on 16 vCPUs (Intel Xeon).", "RPBE single point on a slab in our DFT code, with a search for lower electronic states (108 atoms): 61 s on 16 vCPUs (AMD EPYC).", "searches for saddles and their ends with a learned potential, and not DFT (118 atoms): 44 s on one shared H100.", "rev-vdW-DF2 single point on a slab in our DFT code, with a search for lower electronic states (118 atoms): 388 s on 32 vCPUs (AMD EPYC).", "r²SCAN+rVV10 single point on a slab in our DFT code, with a search for lower electronic states (118 atoms): 852 s on 32 vCPUs (AMD EPYC).", "optB88-vdW single point on a slab in our DFT code, with a search for lower electronic states (118 atoms): 393 s on 32 vCPUs (AMD EPYC).", "RPBE single point on a slab in our DFT code, with a search for lower electronic states (118 atoms): 287 s on 32 vCPUs (AMD EPYC).", "rev-vdW-DF2 force constants of an adsorbate by finite differences in our DFT code, 2 runs (118 atoms): 735 to 4,185 s each on 16 vCPUs (AMD EPYC, Intel Xeon)."]}